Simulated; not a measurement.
{"formula": "Sr3Mn2Cu2Sb4", "space_group": "P-3m1", "property": "magnetocrystalline anisotropy and orbital moments", "method": {"name": "r²SCAN with spin–orbit coupling, in the projected form, by second variation", "program": "dft", "known_error": "On insulators with first-row d³ or high-spin d⁵ ions in our tests, it missed the measured anisotropy by up to 0.35 meV per magnetic atom. On eight of those in the DFT code, second variation missed by up to 0.13 meV, which was half of that crystal's measured value, and gave the wrong sign for one with a tiny anisotropy. r²SCAN has no unique form for spins that can tilt. On 60 random magnets with small cells, in the DFT code but with older PAW data and coarser k-meshes, the spin–orbit part in its multicollinear form, which we trust less, differed from the projected form's by a median of 21%, and had the other sign for 6. In the projected form, second variation came within 10% of self-consistent runs for 56 of the 58 of those that had both."}, "notes": ["These values belong to the calculated collinear order, which may well not be the real one, and another order would have others.", "In the calculated order, spins are opposed in all of the Mn–Mn pairs at 3.15 Å and in none at 4.52 Å. The real crystal's pattern can be another.", "None of the insulators with first-row d³ or high-spin d⁵ ions that we set against measurement had a measured anisotropy over 0.3 meV per magnetic atom. Where the calculated one was larger, PBE and r²SCAN have differed by as much as a factor of two or three.", "The anisotropy is for 0 K, and includes the dipolar energy. We haven't tested the orbital moments against measurements.", "The remaining notes are on the crystal's structure and ground state.", "r²SCAN+rVV10 can choose the wrong magnetic order, or give one to a crystal that really has none."], "caution": "Some of these results are doubtful; see the notes after them.", "structure": {"cell": {"a": 4.517, "c": 16.543}, "sites": [["Sr", "1a", 0, 0, 0], ["Sr", "2c", 0, 0, 0.2651], ["Mn", "2d", "1/3", "2/3", 0.4464], ["Cu", "2d", "1/3", "2/3", 0.8662], ["Sb", "2d", "1/3", "2/3", 0.1325], ["Sb", "2d", "1/3", "2/3", 0.61]], "relaxed_in": "r²SCAN+rVV10", "starting_structure": "a calculated one from the Alexandria database"}, "values": {"anisotropy_constant_MJ_per_m3": -0.38, "anisotropy_energy_meV_per_magnetic_atom": -0.35, "easy_plane_at_right_angles_to": "c", "direction_is_clear_of_the_known_error": false, "orbital_moments_μB": {"spins along c": {"Mn": 0.01}, "spins along a": {"Mn": 0.029}}}, "ground_state": {"method": "r²SCAN+rVV10", "program": "dft", "energy_above_hull_meV_per_atom": 1, "magnetic_order": "antiferromagnetic"}, "notes_on_the_results": {"notes": ["Spin–orbit coupling is added to the collinear state by second variation. In r²SCAN the spin moments within atomic spheres are Mn ±4.23 μB. Without spin–orbit coupling, and on a rough k-mesh, the gap is about 0.1 eV.", "The spins come out lying in the plane at right angles to c. Along c they cost 0.349 meV per magnetic atom more, so K = −0.382 MJ/m³, to within about 0.031 from the k-points and their smearing. In our tests on insulators semilocal functionals have missed by as much as this K, so which direction is easiest is in some doubt.", "In meV per magnetic atom, the energy along a less that along c is made of −0.304 from spin–orbit coupling in second variation and −0.044 from the dipolar fields between the atoms (without a sample's shape). Half the change in each element's spin–orbit energy is Sr +0.005, Mn −0.183, Cu −0.002, Sb −0.119. That splits what two elements cause together equally between them, and would add up to the first part if second order were exact.", "Orbital moments are means over a site's atoms, projected on orthogonalised (Löwdin) atomic orbitals, in second variation, and positive where parallel to the atom's spin.", "The dipolar part is summed over the spin density of the run without spin–orbit coupling. It leaves out each atom's field on itself, taking an atom to be all the points that lie nearest to it. With touching spheres as the atoms, it would be −0.046 meV per magnetic atom, in place of −0.044.", "In its projected form, r²SCAN sees the spin density only along the direction that is being tested, so a tilt of the spins away from that direction has no exchange field.", "The finest k-mesh has 1,152 points, with a smearing of 0.1 eV. The directions are compared by their free energies at that smearing. Summing the second variation by tetrahedra, which have no smearing but converge more slowly with the k-mesh, would make the whole energy along a less that along c −0.40 meV per magnetic atom, in place of −0.35. The PAW data and the cutoff, of 528 eV, are the defaults of the DFT code.", "The remaining notes are on the crystal's structure and ground state.", "Calculated moments can open a gap as narrow as this crystal's in one that is really a metal, as r²SCAN's do in TaSe₂, though a real gap may also be wider."]}, "run_times": {"this_property": ["r²SCAN single point (22 atoms, 144 k-points, spin-polarised): 1.7 min on 8 vCPUs (Intel Xeon).", "NumPy and SciPy, dipolar sum over the spin density: 24 s on 8 vCPUs (Intel Xeon).", "r²SCAN single point with force-theorem magnetic anisotropy, continued from the converged state (22 atoms, 144 k-points, 1,152-point k-mesh for the non-self-consistent bands, spin-polarised): 24 min on 8 vCPUs (Intel Xeon).", "Together these used 3.5 vCPU-hours."]}}